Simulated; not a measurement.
{"formula": "Li2VF6", "space_group": "P4_2/mnm", "property": "shifts of the vibrations at Γ with pressure", "method": {"name": "harmonic modes at Γ, from force constants by displacements in r²SCAN+U, in cells with 2% less and more volume, with the shape and atoms relaxed, in the same magnetic order", "program": "The DFT code, with our own scripts for the modes and their slopes", "known_error": "We haven't tested a magnet's slopes against measurement, but in 14 insulators without moments, half of 62 measured slopes, all under 10 cm⁻¹ per GPa, were met within 0.4."}, "notes": ["A Grüneisen parameter is −d ln ν/d ln V, and a slope is that times the frequency over the bulk modulus, both at zero pressure and 0 K.", "In our tests, two codes' Grüneisen parameters differed by up to 0.15 for lines above 170 cm⁻¹, and mostly by up to 0.4 for those from 90 to 150, and none under 90 was compared. For a line near 90 cm⁻¹ that pressure softens fast, they were −5.9 and −4.4.", "Polar modes are taken at their transverse frequencies.", "The remaining notes are on the crystal's structure and ground state.", "In our tests on five chlorides and bromides, the gap in r²SCAN with a U was up to 1.5 eV too narrow. We have tested no fluoride, whose gap may be several eV too narrow.", "r²SCAN+U can choose the wrong magnetic order, or give one to a crystal that really has none.", "A U can give moments to a compound with one d electron that really has none, as it does the metal SrVO₃, and VO₂, whose ions really pair."], "caution": "The crystal's structure or ground state is in some doubt; see the notes after the results.", "structure": {"cell": {"a": 4.566, "c": 8.921}, "sites": [["Li", "4e", 0, 0, 0.3321], ["V", "2a", 0, 0, 0], ["F", "4f", 0.2809, 0.2809, 0], ["F", "8j", 0.305, 0.305, 0.3453]], "relaxed_in": "r²SCAN+U (U = 1 eV on V)", "starting_structure": "a calculated one from the Materials Project"}, "values": {"highest_mode_slope_cm-1_per_GPa": 5.9, "highest_mode_gruneisen_parameter": 0.49, "least_gruneisen_parameter_of_modes_from_50_cm-1": -3.9, "modes": [{"frequency_cm-1": 68, "symmetry": "B1g", "allowed_in": "Raman", "gruneisen_parameter": -3.9, "slope_cm-1_per_GPa": -4.7, "kinetic_energy_and_motion": "F 100%; turns VF₆ groups"}, {"frequency_cm-1": 98, "symmetry": "Eu", "allowed_in": "infrared", "gruneisen_parameter": 1.8, "slope_cm-1_per_GPa": 3.1, "kinetic_energy_and_motion": "F 60%, V 36%; shifts VF₆ groups"}, {"frequency_cm-1": 118, "symmetry": "A2g", "allowed_in": "neither Raman nor infrared", "gruneisen_parameter": 0.3, "slope_cm-1_per_GPa": 0.7, "kinetic_energy_and_motion": "F 100%; turns VF₆ groups"}, {"frequency_cm-1": 140, "symmetry": "B1u", "allowed_in": "neither Raman nor infrared", "gruneisen_parameter": 2.0, "slope_cm-1_per_GPa": 4.8, "kinetic_energy_and_motion": "F 59%, V 40%; shifts VF₆ groups"}, {"frequency_cm-1": 145, "symmetry": "Eg", "allowed_in": "Raman", "gruneisen_parameter": 2.4, "slope_cm-1_per_GPa": 6.0, "kinetic_energy_and_motion": "F 88%; turns VF₆ groups"}, {"frequency_cm-1": 176, "symmetry": "A1u", "allowed_in": "neither Raman nor infrared", "gruneisen_parameter": -0.22, "slope_cm-1_per_GPa": -0.7, "kinetic_energy_and_motion": "F 100%; bends VF₆ groups"}, {"frequency_cm-1": 180, "symmetry": "Eg", "allowed_in": "Raman", "gruneisen_parameter": 0.99, "slope_cm-1_per_GPa": 3.1, "kinetic_energy_and_motion": "F 92%; turns VF₆ groups"}, {"frequency_cm-1": 215, "symmetry": "Eu", "allowed_in": "infrared", "gruneisen_parameter": 1.58, "slope_cm-1_per_GPa": 5.9, "kinetic_energy_and_motion": "Li 53%, F 34%"}, {"frequency_cm-1": 224, "symmetry": "B2u", "allowed_in": "neither Raman nor infrared", "gruneisen_parameter": 0.73, "slope_cm-1_per_GPa": 2.9, "kinetic_energy_and_motion": "F 100%; bends VF₆ groups"}, {"frequency_cm-1": 233, "symmetry": "Eu", "allowed_in": "infrared", "gruneisen_parameter": 0.82, "slope_cm-1_per_GPa": 3.3, "kinetic_energy_and_motion": "F 88%; bends VF₆ groups"}, {"frequency_cm-1": 238, "symmetry": "B1u", "allowed_in": "neither Raman nor infrared", "gruneisen_parameter": 0.66, "slope_cm-1_per_GPa": 2.8, "kinetic_energy_and_motion": "F 75%, Li 23%; bends VF₆ groups"}, {"frequency_cm-1": 249, "symmetry": "Eg", "allowed_in": "Raman", "gruneisen_parameter": 1.3, "slope_cm-1_per_GPa": 5.7, "kinetic_energy_and_motion": "F 61%, Li 39%"}, {"frequency_cm-1": 270, "symmetry": "Eg", "allowed_in": "Raman", "gruneisen_parameter": 2.54, "slope_cm-1_per_GPa": 11.9, "kinetic_energy_and_motion": "F 55%, Li 45%"}, {"frequency_cm-1": 271, "symmetry": "A2u", "allowed_in": "infrared", "gruneisen_parameter": 1.65, "slope_cm-1_per_GPa": 7.8, "kinetic_energy_and_motion": "F 88%; bends VF₆ groups"}, {"frequency_cm-1": 273, "symmetry": "B1g", "allowed_in": "Raman", "gruneisen_parameter": 0.31, "slope_cm-1_per_GPa": 1.5, "kinetic_energy_and_motion": "F 100%; bends VF₆ groups"}, {"frequency_cm-1": 284, "symmetry": "Eu", "allowed_in": "infrared", "gruneisen_parameter": 0.24, "slope_cm-1_per_GPa": 1.2, "kinetic_energy_and_motion": "F 76%, V 24%; bends VF₆ groups"}, {"frequency_cm-1": 290, "symmetry": "A2g", "allowed_in": "neither Raman nor infrared", "gruneisen_parameter": 0.51, "slope_cm-1_per_GPa": 2.6, "kinetic_energy_and_motion": "F 100%; bends VF₆ groups"}, {"frequency_cm-1": 303, "symmetry": "B2g", "allowed_in": "Raman", "gruneisen_parameter": 0.91, "slope_cm-1_per_GPa": 4.8, "kinetic_energy_and_motion": "F 87%; bends VF₆ groups"}, {"frequency_cm-1": 304, "symmetry": "Eu", "allowed_in": "infrared", "gruneisen_parameter": 1.92, "slope_cm-1_per_GPa": 10.2, "kinetic_energy_and_motion": "F 53%, Li 35%; bends VF₆ groups"}, {"frequency_cm-1": 311, "symmetry": "A1g", "allowed_in": "Raman", "gruneisen_parameter": 1.05, "slope_cm-1_per_GPa": 5.7, "kinetic_energy_and_motion": "F 100%; bends VF₆ groups"}, {"frequency_cm-1": 328, "symmetry": "A2u", "allowed_in": "infrared", "gruneisen_parameter": 2.41, "slope_cm-1_per_GPa": 13.8, "kinetic_energy_and_motion": "Li 67%, F 32%"}, {"frequency_cm-1": 329, "symmetry": "B1u", "allowed_in": "neither Raman nor infrared", "gruneisen_parameter": 2.66, "slope_cm-1_per_GPa": 15.3, "kinetic_energy_and_motion": "Li 49%, F 48%"}, {"frequency_cm-1": 350, "symmetry": "Eg", "allowed_in": "Raman", "gruneisen_parameter": 3.15, "slope_cm-1_per_GPa": 19.2, "kinetic_energy_and_motion": "Li 94%"}, {"frequency_cm-1": 358, "symmetry": "Eu", "allowed_in": "infrared", "gruneisen_parameter": 3.23, "slope_cm-1_per_GPa": 20.2, "kinetic_energy_and_motion": "Li 82%, F 17%"}, {"frequency_cm-1": 365, "symmetry": "B1u", "allowed_in": "neither Raman nor infrared", "gruneisen_parameter": 0.99, "slope_cm-1_per_GPa": 6.3, "kinetic_energy_and_motion": "F 71%, Li 21%; bends VF₆ groups"}, {"frequency_cm-1": 368, "symmetry": "A1g", "allowed_in": "Raman", "gruneisen_parameter": 2.45, "slope_cm-1_per_GPa": 15.7, "kinetic_energy_and_motion": "Li 89%"}, {"frequency_cm-1": 379, "symmetry": "A2u", "allowed_in": "infrared", "gruneisen_parameter": 0.76, "slope_cm-1_per_GPa": 5.0, "kinetic_energy_and_motion": "F 68%, V 18%; bends VF₆ groups"}, {"frequency_cm-1": 433, "symmetry": "B2g", "allowed_in": "Raman", "gruneisen_parameter": 1.52, "slope_cm-1_per_GPa": 11.4, "kinetic_energy_and_motion": "F 60%, Li 40%"}, {"frequency_cm-1": 490, "symmetry": "Eg", "allowed_in": "Raman", "gruneisen_parameter": 0.63, "slope_cm-1_per_GPa": 5.4, "kinetic_energy_and_motion": "F 98%; stretches V–F antisymmetrically"}, {"frequency_cm-1": 504, "symmetry": "A1g", "allowed_in": "Raman", "gruneisen_parameter": 0.63, "slope_cm-1_per_GPa": 5.5, "kinetic_energy_and_motion": "F 89%; stretches V–F antisymmetrically"}, {"frequency_cm-1": 550, "symmetry": "B2g", "allowed_in": "Raman", "gruneisen_parameter": 0.67, "slope_cm-1_per_GPa": 6.5, "kinetic_energy_and_motion": "F 58%, Li 42%"}, {"frequency_cm-1": 557, "symmetry": "Eu", "allowed_in": "infrared", "gruneisen_parameter": 0.47, "slope_cm-1_per_GPa": 4.6, "kinetic_energy_and_motion": "F 57%, V 41%; stretches V–F antisymmetrically"}, {"frequency_cm-1": 558, "symmetry": "A2u", "allowed_in": "infrared", "gruneisen_parameter": 0.55, "slope_cm-1_per_GPa": 5.3, "kinetic_energy_and_motion": "F 49%, V 47%; stretches V–F antisymmetrically"}, {"frequency_cm-1": 596, "symmetry": "Eu", "allowed_in": "infrared", "gruneisen_parameter": 0.4, "slope_cm-1_per_GPa": 4.2, "kinetic_energy_and_motion": "F 51%, V 41%; stretches V–F antisymmetrically"}, {"frequency_cm-1": 616, "symmetry": "A1g", "allowed_in": "Raman", "gruneisen_parameter": 0.51, "slope_cm-1_per_GPa": 5.5, "kinetic_energy_and_motion": "F 100%; stretches V–F symmetrically"}, {"frequency_cm-1": 623, "symmetry": "B2g", "allowed_in": "Raman", "gruneisen_parameter": 0.57, "slope_cm-1_per_GPa": 6.2, "kinetic_energy_and_motion": "F 96%; stretches V–F symmetrically"}, {"frequency_cm-1": 694, "symmetry": "B1u", "allowed_in": "neither Raman nor infrared", "gruneisen_parameter": 0.49, "slope_cm-1_per_GPa": 5.9, "kinetic_energy_and_motion": "F 48%, V 47%; stretches V–F antisymmetrically"}], "bulk_modulus_GPa": 57, "percent_change_of_axes_for_1_percent_of_volume": {"a": 0.32, "c": 0.35}}, "ground_state": {"method": "r²SCAN+U", "program": "dft", "energy_above_hull_meV_per_atom": 0, "magnetic_order": "ferromagnetic", "kind_of_order_is_decided_in_this_method": false}, "notes_on_the_results": {"notes": ["A separate calculation of its harmonic spectrum, by frozen waves, found no imaginary mode at its own wavevectors.", "The remaining notes are on the crystal's structure and ground state.", "The magnetic order is undecided, since the lowest states are too close to rank with confidence."]}, "run_times": {"this_property": ["r²SCAN+U relaxation in a fixed cell, 5 runs (18 atoms, 192 k-points, spin-polarised): from 10 s (1 step) to 24 s (5 steps) on 16 vCPUs (AMD EPYC), summing to 81 s.", "r²SCAN+U finite-difference Γ-point phonons with their ground state, 3 runs (18 atoms, 72 k-points, spin-polarised): 67 s to 2.7 min each on 16 vCPUs, summing to 5.0 min.", "Together these used 1.7 vCPU-hours."]}}